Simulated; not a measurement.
{"formula": "LaYTeO6", "space_group": "P-31c", "property": "elastic stiffness", "method": {"name": "r²SCAN, from the stresses under strains of about 1% with the atoms relaxed, at 0 K", "program": "dft", "known_error": "In our tests of r²SCAN on semiconductors and insulators without moments, the bulk modulus was typically 6% from the measured one (167 crystals), and the shear modulus 4%, mostly too high (57)."}, "notes": ["The constants are the independent ones, in Voigt's notation, with x along a and y in the plane of a and b.", "The first three moduli are a polycrystal's, as Hill's means of Reuss's and Voigt's bounds, and they give the sound speeds and the Debye temperature. The hydrostatic bulk modulus is a single crystal's, in the limit of zero pressure. The minimum conductivity is Cahill's estimate of what vibrations alone would carry in the same solid fully disordered, at high temperature, and isn't the crystal's.", "An elastically stable crystal can still have unstable vibrations.", "The values leave out spin–orbit coupling.", "The remaining notes are on the crystal's structure and ground state.", "The gap in r²SCAN is typically 20 to 30% too narrow, by our tests."], "structure": {"cell": {"a": 5.582, "c": 9.959}, "sites": [["La", "2b", 0, 0, 0], ["Y", "2c", "1/3", "2/3", 0.25], ["Te", "2d", "2/3", "1/3", 0.25], ["O", "12i", 0.0439, 0.3835, 0.6406]], "relaxed_in": "r²SCAN", "starting_structure": "a calculated one from the Alexandria database"}, "values": {"bulk_modulus_GPa": 124, "shear_modulus_GPa": 53.7, "young_modulus_GPa": 141, "poisson_ratio": 0.31, "elastically_stable": true, "elastic_constants_GPa": {"C11": 238, "C12": 120, "C13": 89.4, "C33": 126, "C44": 60.7, "C15": 14.5}, "density_g_per_cm3": 5.58, "hydrostatic_bulk_modulus_GPa": 116, "bulk_modulus_bounds_GPa": [116, 133], "shear_modulus_bounds_GPa": [51.0, 56.5], "universal_anisotropy_index": 0.69, "bulk_over_shear_modulus": 2.32, "young_moduli_along_x_y_z_GPa": [151, 151, 81.8], "linear_compressibilities_along_x_y_z_per_TPa": [1.27, 1.27, 6.11], "longitudinal_sound_speed_km_per_s": 5.93, "transverse_sound_speed_km_per_s": 3.1, "mean_sound_speed_km_per_s": 3.47, "debye_temperature_K": 420, "minimum_lattice_thermal_conductivity_W_per_m_K": 1.1}, "ground_state": {"method": "r²SCAN", "program": "dft", "energy_above_hull_meV_per_atom": 81, "magnetic_order": "none"}, "run_times": {"this_property": ["r²SCAN relaxation in a fixed cell for the elastic constants, 5 runs (18 atoms, 75 k-points): from 5 s (1 step) to 15 s (5 steps) on 16 vCPUs, summing to 62 s."]}}